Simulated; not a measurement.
{"formula": "Ca4Ta2O9", "space_group": "P2_1/c", "property": "refractive index and optical absorption", "method": {"name": "r²SCAN by independent particles, moved to HSE06's gap, without excitons, local fields, phonons or spin–orbit coupling", "program": "dft", "known_error": "In our tests on 54 crystals with direct gaps over 1.2 eV, it missed the refractive index measured below the gap by 3% on average, while Abbe numbers were about a quarter too high, and absorption near the edge was often only half the measured."}, "notes": ["The onsets share the error of HSE06's gap. In our tests on 35 oxides of early transition metals to which it gave over 4 eV, HSE06's gap was always wider than the measured one, mostly an edge of absorption, by 1.0 eV on average.", "The remaining notes are on the crystal's structure and ground state.", "In a wide-gap oxide of Ti, V, Nb, Ta, Mo or W, the gap in r²SCAN is typically 0 to 15% below the measured edge of absorption, by our tests."], "values": {"refractive_index_at_long_wavelengths": 1.96, "electronic_permittivity": 3.85, "refractive_index_at_589_nm": 2.0, "refractive_index_at_589_nm_by_polarisation": {"at 22° from c": 1.98, "at 12° from a": 2.0, "along b": 2.02}, "birefringence_at_long_wavelengths": 0.032, "birefringence_at_589_nm": 0.035, "abbe_number": 38, "onset_of_direct_absorption_at_1_per_μm_eV": 5.74, "onset_above_band_gap_eV": 0.14, "onset_of_direct_absorption_at_10_per_μm_eV": 5.96, "direct_absorption_at_589_nm_per_μm": 0, "efficiency_of_an_ideal_solar_cell_0.5_μm_thick_by_direct_absorption_percent": 0.0}, "structure": {"cell": {"a": 9.807, "b": 5.519, "c": 17.045, "beta": 124.04}, "sites": [["Ca", "2a", 0, 0, 0], ["Ca", "2d", 0.5, 0, 0.5], ["Ca", "4e", 0.0463, 0.0195, 0.3951], ["Ca", "4e", 0.2854, 0.5032, 0.7709], ["Ca", "4e", 0.3773, 0.0183, 0.0715], ["Ta", "4e", 0.174, 0.5079, 0.3358], ["Ta", "4e", 0.3322, 0.5105, 0.1642], ["O", "4e", 0.0458, 0.6989, 0.7498], ["O", "4e", 0.1226, 0.6153, 0.4238], ["O", "4e", 0.1719, 0.1701, 0.5533], ["O", "4e", 0.198, 0.7037, 0.6293], ["O", "4e", 0.2236, 0.0923, 0.735], ["O", "4e", 0.2637, 0.2102, 0.4037], ["O", "4e", 0.378, 0.6783, 0.3987], ["O", "4e", 0.4434, 0.6182, 0.1069], ["O", "4e", 0.48, 0.2088, 0.2175]], "relaxed_in": "r²SCAN", "starting_structure": "a calculated one from the Materials Project"}, "ground_state": {"method": "r²SCAN", "program": "dft", "energy_above_hull_meV_per_atom": 0, "magnetic_order": "none"}, "notes_on_the_results": {"notes": ["Every transition is moved up by 1.11 eV, which makes the least direct gap 5.62 eV, as in HSE06. That is also its band gap, to within 0.02 eV.", "The transition across r²SCAN's least direct gap, at Γ, is forbidden or nearly so: its Kane energy 2|p|²/m is under 0.01 eV. The first transition at that point whose mean Kane energy is 1 eV or more lies 0.39 eV higher.", "Some polarisation reaches 1 per μm at 5.70 eV, and at 5.80 eV all of them do, a spread of 0.10 eV.", "Up to 13 eV, the mean ε₂, smoothed, has peaks of 5.8 at 7.2 eV and 4.6 at 10.3 eV."]}, "run_times": {"this_property": ["HSE06 single point with band energies (60 atoms, 8 k-points, bands at 3 k-points): 3.1 min on 32 vCPUs (AMD EPYC).", "r²SCAN single point with independent-particle optics, 2 runs (60 atoms, 24 k-points): 65 s (1 k-point for the optics, 228 empty bands) and 10 min (288 empty bands) on 16 vCPUs.", "Together these used 4.7 vCPU-hours."]}}